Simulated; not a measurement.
{"formula": "CaLa2Zn9", "space_group": "R-3m", "property": "plasma frequency and Fermi velocity", "method": {"name": "r²SCAN", "program": "The DFT code and BoltzTraP2 26.3.1", "known_error": "In our tests on 28 metals, its plasma frequencies missed the measured ones by 13% in the median and were mostly too high, most of all in the magnets Fe and FeSn, at 1.7 and 2.6 times the measured."}, "notes": ["BoltzTraP2 interpolated the bands from 663 irreducible k-points. The sums over the Fermi surface are at 300 K, without spin–orbit coupling. The plasma frequency is Drude's, unscreened. All electrons are taken to have one mean free path λ, which isn't calculated. Correlations that make electrons heavier are left out."], "values": {"plasma_frequency_eV": 4.37, "rms_fermi_velocity_1e5_m_per_s": 5.11, "resistivity_times_mean_free_path_1e-16_ohm_m2": 13.9, "lowest_plasma_frequency_eV": 4.34, "highest_plasma_frequency_eV": 4.42, "resistivity_times_mean_free_path_along_best_axis_1e-16_ohm_m2": 13.6, "resistivity_times_mean_free_path_along_worst_axis_1e-16_ohm_m2": 14.1}, "structure": {"cell": {"a": 5.508, "c": 26.263}, "sites": [["Ca", "3a", 0, 0, 0], ["La", "6c", 0, 0, 0.1446], ["Zn", "3b", 0, 0, 0.5], ["Zn", "6c", 0, 0, 0.3345], ["Zn", "18h", 0.1658, 0.8342, 0.2542]], "relaxed_in": "r²SCAN", "starting_structure": "a calculated one from the Alexandria database"}, "ground_state": {"method": "r²SCAN", "program": "dft", "energy_above_hull_meV_per_atom": 77, "magnetic_order": "none"}, "notes_on_the_results": {"notes": ["The plasma frequency is 4.34 eV in the ab plane and 4.42 along c, with a root mean square of 4.37. On their own k-mesh, these sums have 0.54 states per eV and atom at the Fermi level.", "The resistivity times λ is 14.1 × 10⁻¹⁶ Ω m² in the ab plane and 13.6 along c, with a harmonic mean of 13.9."]}, "run_times": {"this_property": ["r²SCAN single point with band energies (12 atoms, 196 k-points, bands at 48 k-points): 29 s on 4 vCPUs (Intel Xeon).", "r²SCAN single point with band energies, 6 runs (12 atoms, 196 k-points): from 11 s (bands at 98 k-points) to 70 s (bands at 320 k-points) on 16 vCPUs (Intel Xeon), summing to 3.6 min.", "BoltzTraP2, band interpolation and Boltzmann transport, 4 runs (12 atoms, 7 bands): from 4 s (48 irreducible k-points) to 6 s (663 irreducible k-points) on 4 vCPUs (AMD EPYC), summing to 20 s.", "Together these used 61 vCPU-minutes."]}}